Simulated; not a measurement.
{"formula": "Bi6VO8(PO4)2", "space_group": "C2", "property": "magnetic ground state among collinear orders", "method": {"name": "r²SCAN+U (U = 1 eV on V)", "program": "dft", "known_error": "On oxides and halides with a U in our tests, it told rightly whether a magnet has a net moment or is an antiferromagnet in 158 of 184, missed measured ordered moments by 0.3 μB on average, and gave an order to 10 of 11 that really have none. Its competing phases and elements may have used one too. Put on one zero, their energies agreed within 0.13 meV per atom in nine of ten, but about one magnetic run in fifty ended in another state."}, "notes": ["The moments are spins alone, and a site's is that within a sphere whose radius is about 0.4 of its atom's shortest bond.", "A label such as O6 counts that element's sites, in the structure's order.", "The values with spin–orbit coupling rest on a further run, with no atom moved and the spins started along c. All the others leave it out.", "A U can give moments to a compound with one d electron that really has none, as it does the metal SrVO₃, and VO₂, whose ions really pair."], "caution": "Some of these results are doubtful; see the notes after them.", "values": {"magnetic_order": "antiferromagnetic", "kind_of_order_is_decided_in_this_method": true, "net_moment_μB_per_formula_unit": 0.0, "site_moments_μB": {"V": [0.8, -0.8], "O6": [0.06, -0.06]}, "with_spin_orbit": {"sizes_of_spin_moments_μB": {"V": 0.79}}, "without_it_on_the_same_k_points": {"sizes_of_spin_moments_μB": {"V": 0.8}}, "list_of_orders": [{"order": "the ground state's order (spins opposed in all of the V–V pairs at 5.39 Å, half at 8.03 Å and half at 8.74 Å)", "energy_meV_per_magnetic_atom": -3.1}, {"order": "parallel spins", "energy_meV_per_magnetic_atom": 0}, {"order": "spins opposed in none of the V–V pairs at 5.39 Å, none at 8.03 Å and all at 8.74 Å", "energy_meV_per_magnetic_atom": 0.0}, {"order": "spins opposed in none of the V–V pairs at 5.39 Å, all at 8.03 Å and none at 8.74 Å", "energy_meV_per_magnetic_atom": 0.0}]}, "structure": {"cell": {"a": 15.121, "b": 5.393, "c": 11.253, "beta": 132.34}, "sites": [["Bi", "4c", 0.0102, 0, 0.3451], ["Bi", "4c", 0.1661, 0.4983, 0.6736], ["Bi", "4c", 0.1751, 0.5358, 0.0138], ["V", "2a", 0, 0.9753, 0], ["P", "4c", 0.1289, 0.4609, 0.2722], ["O", "2b", 0, 0.2413, 0.5], ["O", "2b", 0, 0.7492, 0.5], ["O", "4c", 0.0508, 0.6893, 0.1688], ["O", "4c", 0.0601, 0.2235, 0.167], ["O", "4c", 0.136, 0.4404, 0.4134], ["O", "4c", 0.1398, 0.9291, 0.0545], ["O", "4c", 0.1501, 0.2359, 0.8211], ["O", "4c", 0.1524, 0.7392, 0.8252], ["O", "4c", 0.2497, 0.4742, 0.3164]], "relaxed_in": "r²SCAN+U (U = 1 eV on V)", "starting_structure": "a guess, made by putting other elements into another crystal's structure, and relaxing or resizing it with learned potentials"}, "ground_state": {"method": "r²SCAN+U", "program": "dft", "energy_above_hull_meV_per_atom": 0}, "notes_on_the_results": {"notes": ["By their coarse meshes of k-points, the list's energies can be several meV off.", "Spins are opposed in all of the V–V pairs at 5.39 Å. The spins form alternating (110) layers, 4.9 Å apart.", "This is the lowest state found from six collinear starts. The list's distances and energies, per V, are from rougher runs with fewer k-points, on the structure relaxed from parallel spins. With the full k-points, and relaxed only where that promised a gain, this state lies 3.1 meV per V below parallel spins. Relaxing this order promised next to no gain, so its structure is the one to which the parallel start relaxed. The list leaves out further states, from 0.0 up.", "The electrons with a U may settle in several states, and this is the lowest that a search found in this cell."]}}